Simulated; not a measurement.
{"formula": "C12H11CdCl2N5O3", "space_group": "P-1", "property": "vacancy", "of": {"defect": "Cd vacancy", "charge": 0}, "method": {"name": "r²SCAN+rVV10 supercell, relaxed in a fixed cell", "program": "dft", "known_error": "In 25 pure metals the vacancy's energy was 0.3 eV from the measured one on average and up to 1.1 eV off, and five vacancies other than O's in compounds with a gap were 0.2 to 1.1 eV too low; no alloy or metallic compound was checked, and of magnetic compounds only two oxides, whose O vacancies were 0.3 and 0.9 eV too high."}, "notes": ["It is in a supercell of 136 atoms that repeats every 11.5 Å.", "In the compound the chemical potential of Cd is at most its element's, and wherever it is lower, the vacancy costs less by as much.", "Only the neutral defect was calculated, though in a crystal with a gap a charged one may cost less.", "The remaining notes are on the crystal's structure and ground state.", "The gap in r²SCAN+rVV10 is typically 20 to 30% too narrow, by our tests."], "caution": "Some of these results are doubtful; see the notes after them.", "structure": {"cell": {"a": 7.153, "b": 9.149, "c": 11.325, "alpha": 82.58, "beta": 90.02, "gamma": 88.43}, "sites": [["Cd", "2i", 0.2498, 0.4171, 0.4957], ["C", "2i", 0.0755, -0.0003, 0.7284], ["C", "2i", 0.1076, 0.144, 0.6801], ["C", "2i", 0.1283, 0.8873, 0.6631], ["C", "2i", 0.2132, 0.9217, 0.5531], ["C", "2i", 0.2231, 0.5755, 0.076], ["C", "2i", 0.2272, 0.4652, 0.0018], ["C", "2i", 0.2421, 0.0693, 0.511], ["C", "2i", 0.3167, 0.5173, 0.8956], ["C", "2i", 0.3318, 0.8314, 0.0662], ["C", "2i", 0.3369, 0.1101, 0.3976], ["C", "2i", 0.367, 0.6598, 0.9068], ["C", "2i", 0.4713, 0.7624, 0.8233], ["O", "2i", 0.0862, 0.2894, 0.1288], ["O", "2i", 0.1642, 0.2381, 0.9527], ["O", "2i", 0.5039, 0.8901, 0.8353], ["N", "2i", 0.1548, 0.3224, 0.0296], ["N", "2i", 0.1873, 0.1776, 0.5743], ["N", "2i", 0.3072, 0.6928, 0.0175], ["N", "2i", 0.3727, 0.2472, 0.3692], ["N", "2i", 0.4676, 0.3042, 0.2734], ["H", "2i", 0.0103, 0.9755, 0.8147], ["H", "2i", 0.0692, 0.2366, 0.7268], ["H", "2i", 0.1026, 0.7737, 0.6969], ["H", "2i", 0.1651, 0.5759, 0.164], ["H", "2i", 0.2569, 0.836, 0.5002], ["H", "2i", 0.2589, 0.9215, 0.0109], ["H", "2i", 0.2756, 0.8182, 0.156], ["H", "2i", 0.3383, 0.4559, 0.8215], ["H", "2i", 0.3775, 0.0249, 0.3436], ["H", "2i", 0.4796, 0.8558, 0.0693], ["H", "2i", 0.4841, 0.4142, 0.2739], ["Cl", "2i", 0.0463, 0.5256, 0.648], ["Cl", "2i", 0.433, 0.6217, 0.3687]], "relaxed_in": "r²SCAN+rVV10", "starting_structure": "a measured one from the Crystallography Open Database"}, "values": {"formation_energy_with_its_atom_put_in_its_element_eV": 5.43, "the_same_with_no_atom_moved_eV": 6.5, "element_as": "hcp Cd (space group P6_3/mmc)", "change_of_net_moment_muB": null}, "ground_state": {"method": "r²SCAN+rVV10", "program": "dft", "energy_above_hull_meV_per_atom": 327, "magnetic_order": "none"}, "notes_on_the_results": {"notes": ["Relaxing moves the nearest atoms: 2 N by 0.10 Å inwards; 4 Cl by 0.14 to 0.33 Å outwards.", "It has no moment. A state with 2.0 μB lies 0.10 eV lower in this cell. It was set aside, since it lies higher once each has its estimated correction for band filling. That estimate is rough for such a vacancy, so its moment is unsure. The crystal's gap in r²SCAN+rVV10 is 2.43 eV, and the vacancy leaves 4.0 empty states in it, about 2.0 eV above the valence band, and 2.0 holes in the valence band or near it. Further empty levels lie down to about 0.3 eV under the conduction band. Electrons or holes crowd the band of so small a cell, and an estimate of that, 0.84 eV, has been taken off the energy. Even so, the vacancy's energy can lie 0.5 eV from a lone one's.", "Many real oxides, nitrides and halides trap a hole on one or two anions beside a cation's vacancy, and a functional without exact exchange tends to spread it. So such a vacancy's empty levels may lie much deeper in the gap, and nothing here shows that it is a shallow acceptor.", "A learned potential (PET-OMat) gave DFT its first guess, and found no other low minimum by pushing the atoms around this vacancy. From the undistorted crystal, DFT reached the same energy. Four further starting structures for DFT had a new bond between two of the vacancy's anions. Those gave no clearly lower form. Also relaxed: the same site from a starting structure with bonded anions, 0.69 eV higher, but 0.15 eV lower without our estimates for crowded bands (its largest move is Cl's 1.04 Å, its shortest new contact is Cl–Cl at 2.00 Å and its highest filled level lies about 0.5 eV above the valence band); the same site from a starting structure with bonded anions, 0.84 eV higher (its largest move is Cl's 1.74 Å, its shortest new contact is Cl–Cl at 2.18 Å and its highest filled level lies about 0.4 eV above the valence band); the same site from a starting structure with bonded anions, 0.98 eV higher (its largest move is Cl's 1.28 Å, its shortest new contact is Cl–Cl at 1.99 Å and its highest filled level lies about 0.4 eV above the valence band).", "The remaining notes are on the crystal's structure and ground state.", "Its volume ends 6% smaller than in the measured structure from which it began. The calculation leaves out thermal and zero-point expansion."]}, "run_times": {"this_property": ["The learned potential PET-OMat, relaxations of a supercell with a vacancy (135 atoms, 1 defect position): 11 min on 16 vCPUs (AMD EPYC).", "r²SCAN+rVV10 relaxation in a fixed cell, 10 runs (8 k-points): from 52 s (135 atoms, 11 steps) to 3.3 min (135 atoms, 18 steps) on 16 vCPUs, summing to 19 min.", "r²SCAN+rVV10 single point, 18 runs: from 16 s (68 atoms, 16 k-points) to 73 s (135 atoms, 12 k-points) on 16 vCPUs, summing to 15 min.", "Together these used 12 vCPU-hours.", "Its runs, timed or not, include those on the perfect crystal, but not any shared ones behind its element's energy."]}}